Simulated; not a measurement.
{"formula": "V3Rh3Pd2", "space_group": "Pmmm", "property": "orbital make-up of the electronic states", "method": {"name": "r²SCAN, with Löwdin's projections of the states", "program": "our DFT code", "known_error": "In our tests on 61 crystals, our DFT code and VASP agreed within 0.05 eV on a centre and 1 point on a share nine times in ten, but another choice of orbitals often changes a share by 10 to 60% of itself, and typically moves a centre by 0.1 eV, or by 0.3 for an early metal's d and 0.7 for a metal's p."}, "notes": ["Our DFT code projects the states on free atoms' orbitals, made orthogonal by Löwdin's method, and our own script averages over energy, so counts and shares are approximate.", "A shell's centre is the mean energy of the middle 80% of its filled states, over all its element's atoms, and its marks are the means around their 10% and 90% points. Its count includes its share of the bonds, so a formally empty shell has one too.", "Energies are from the Fermi level, and states are counted down to −12 eV, or −17 for V 3d. A shell may have gaps between its marks, so its centre is a mean and needn't be a level. Weight in a distant band can pull a mark far out, and the centre too.", "Densities of states are of both spins, and are converged to about 5%, except beside narrow peaks and in dips. Those at the Fermi level are averaged over about 0.1 eV, so beside a steep edge they take in its tail.", "The rest of the states lies in shells that aren't named, such as most elements' outer s, or in no orbital, as between the atoms. Most metals' empty p shells aren't projected on, so their neighbours' counts and shares take in part of that weight.", "The remaining notes are on the crystal's structure and ground state.", "r²SCAN can give a metal moments that are too large, or that the real one lacks, and can choose the wrong order.", "r²SCAN's large moments on V made several metals' volumes over 5% too large in our tests."], "caution": "The crystal's structure or ground state is in some doubt; see the notes after the results.", "structure": {"cell": {"a": 3.802, "b": 3.851, "c": 7.598}, "sites": [["V", "1a", 0, 0, 0], ["V", "2r", 0, 0.5, 0.2615], ["Rh", "1c", 0, 0, 0.5], ["Rh", "1f", 0.5, 0.5, 0], ["Rh", "1h", 0.5, 0.5, 0.5], ["Pd", "2s", 0.5, 0, 0.2485]], "relaxed_in": "r²SCAN", "starting_structure": "a calculated one from the Alexandria database"}, "values": {"filled_shells": {"V 3d": {"electrons_per_atom": 3.8, "centre_eV": -2.04, "lower_mark_eV": -4.8, "upper_mark_eV": -0.3}, "Rh 4d": {"electrons_per_atom": 8.3, "centre_eV": -3.01, "lower_mark_eV": -5.2, "upper_mark_eV": -1.0}, "Pd 4d": {"electrons_per_atom": 9.1, "centre_eV": -3.97, "lower_mark_eV": -5.4, "upper_mark_eV": -1.7}}, "states_at_the_fermi_level_per_eV_per_atom": 0.78, "mean_states_per_eV_per_atom_in_ranges_from_the_fermi_level": {"−1.5 to 0 eV": 1.01, "−0.3 to 0 eV": 0.87, "0 to 0.3 eV": 0.83, "0 to 1.5 eV": 1.12}, "shares_at_the_fermi_level_percent": {"V 3d": 53, "Rh 4d": 27, "Pd 4d": 9, "the rest": 11}, "states_at_the_fermi_level_per_eV_per_atom_of_its_element": {"V 3d": 1.11, "Rh 4d": 0.57, "Pd 4d": 0.27}}, "ground_state": {"method": "r²SCAN", "program": "our DFT code", "energy_above_hull_meV_per_atom": 75, "magnetic_order": "antiferromagnetic"}, "notes_on_the_results": {"notes": ["Within 1.5 eV of the Fermi level the density of states, per eV and atom and averaged over about 0.1 eV, is highest (1.35) at +1.20 eV. Within 1.5 eV of the Fermi level it is lowest (0.74) at −0.70 eV.", "The remaining notes are on the crystal's structure and ground state.", "In its magnetic order, a distortion strains the crystal by up to 0.2%, which is averaged out in the structure that is given."]}, "run_times": {"this_property": ["Our DFT code, r²SCAN single point with density of states (16 atoms, 245 k-points, 1,296-point k-mesh for the density of states, spin-polarised): 77 s on 16 vCPUs (AMD EPYC)."]}}